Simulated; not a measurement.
{"formula": "MoP", "space_group": "I4_1md", "property": "Raman spectrum", "method": {"name": "harmonic modes at Γ, from force constants by perturbation theory in r²SCAN", "program": "The DFT code, with our own scripts for the modes and their symmetries", "known_error": "In our tests on 8 metals, half of 23 measured Raman lines were met within 2.1%, but three were 13 to 15% off."}, "notes": ["Only a few kinds of bond are examined in naming a mode's motion, so it may also stretch others.", "The lines' areas aren't calculated.", "The k-points can move a metal's low modes far: in our tests a denser mesh raised one by half in one metal, and made a large imaginary one real in another."], "caution": "Some of these results are doubtful; see the notes after them.", "values": {"lines_allowed_by_symmetry": 6, "strongest_line_cm-1": null, "strongest_line_percent_of_area": null, "strongest_line_efficiency_1e-9_per_cm_per_sr": null, "total_efficiency_1e-9_per_cm_per_sr": null, "lines": [{"frequency_cm-1": 149, "symmetry": "E", "kinetic_energy_and_motion": "Mo 83%, P 17%"}, {"frequency_cm-1": 239, "symmetry": "B1", "kinetic_energy_and_motion": "Mo 99%"}, {"frequency_cm-1": 347, "symmetry": "E", "kinetic_energy_and_motion": "P 81%, Mo 19%; stretches Mo–P"}, {"frequency_cm-1": 387, "symmetry": "A1", "kinetic_energy_and_motion": "P 76%, Mo 24%; stretches Mo–P"}, {"frequency_cm-1": 403, "symmetry": "E", "kinetic_energy_and_motion": "P 77%, Mo 23%; stretches Mo–P"}, {"frequency_cm-1": 441, "symmetry": "B1", "kinetic_energy_and_motion": "P 99%"}], "optical_modes_by_where_symmetry_allows_them": {"Raman": "2B1", "Raman and infrared": "A1 + 3E"}}, "structure": {"cell": {"a": 3.211, "c": 11.209}, "sites": [["Mo", "4a", 0, 0, 0], ["P", "4a", 0, 0, 0.4178]], "relaxed_in": "r²SCAN", "starting_structure": "a calculated one from the Alexandria database"}, "ground_state": {"method": "r²SCAN", "program": "dft", "energy_above_hull_meV_per_atom": 46, "magnetic_order": "none"}, "notes_on_the_results": {"notes": ["In r²SCAN the crystal has no gap, so any laser would be in resonance.", "A separate calculation of its harmonic spectrum, by frozen waves, found no imaginary mode at its own wavevectors.", "The remaining notes are on the crystal's structure and ground state.", "The crystal lies 46 meV per atom above another structure of this formula, a measured one (COD 1539074) in space group P-6m2."]}, "run_times": {"this_property": ["r²SCAN DFPT Γ-point phonons with their ground state (4 atoms, 3,456 k-points): 11 min on 16 vCPUs (AMD EPYC)."]}}